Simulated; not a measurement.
{"formula": "LaPdCuAs2", "space_group": "I-4m2", "property": "electric field gradients and quadrupole couplings", "method": {"name": "r²SCAN", "program": "dft", "known_error": "In our tests on 74 crystals, 83 quadrupole couplings of various elements lay typically 10% from the measured ones, and within 25% four times in five, though small ones can be far off."}, "notes": ["The gradients are for atoms at rest. Vzz is the tensor's principal value of largest size. A coupling is the size of eQVzz/h, for the isotope's tabulated quadrupole moment Q (Stone, IAEA, INDC(NDS)-0833, 2021)."], "caution": "Some of these results are doubtful; see the notes after them.", "values": {"sites": {"La": {"Vzz_1e21_V_per_m2": 1.23, "asymmetry": 0.0, "isotope": "139La", "quadrupole_coupling_size_MHz": 6.15, "highest_NQR_line_MHz": 1.32}, "Pd": {"Vzz_1e21_V_per_m2": null}, "Cu": {"Vzz_1e21_V_per_m2": 0.93, "asymmetry": 0.0, "Vzz_axis": "along c", "isotope": "63Cu", "quadrupole_coupling_size_MHz": 4.96, "highest_NQR_line_MHz": 2.48}, "As": {"Vzz_1e21_V_per_m2": 14.7, "asymmetry": 0.03, "isotope": "75As", "quadrupole_coupling_size_MHz": 110, "highest_NQR_line_MHz": 55.3}}}, "structure": {"cell": {"a": 4.165, "c": 11.073}, "sites": [["La", "2a", 0, 0, 0], ["Pd", "2c", 0, 0.5, 0.25], ["Cu", "2d", 0, 0.5, 0.75], ["As", "4e", 0, 0, 0.376]], "relaxed_in": "r²SCAN", "starting_structure": "a calculated one from the Alexandria database"}, "ground_state": {"method": "r²SCAN", "program": "dft", "energy_above_hull_meV_per_atom": 58, "magnetic_order": "none"}, "notes_on_the_results": {"notes": ["In 10²¹ V/m², Vzz comes out as +1.18 (asymmetry 0.00) at Pd. That isn't given as a value, since it's what is left of large parts that cancel, on which our codes have disagreed.", "By Löwdin's projections, Cu's d orbitals hold 9.74 electrons, and dxy + dx²−y² − (dxz + dyz)/2 − dz² is +0.01, with z along the axis of Vzz. These counts move charge from anions to cations, so they compare only between sites with like neighbours, and to about 0.03 electron. A positive imbalance makes Vzz more positive, but uneven p orbitals, which aren't counted, often outweigh it.", "At La and As, a coarser mesh of k-points may change the gradient by up to a quarter, or by 0.04 × 10²¹ V/m² where it is small."]}, "run_times": {"this_property": ["r²SCAN single point with electric field gradients, 2 runs (5 atoms): 40 s (1,944 k-points) and 69 s (4,000 k-points) on 4 vCPUs (AMD EPYC).", "r²SCAN single point (5 atoms, 864 k-points): 26 s on 4 vCPUs (AMD EPYC).", "Together these used 9.0 vCPU-minutes."]}}